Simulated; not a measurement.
{"material": "Ru₂B₃ on AlN(10-10)", "family": "contacts to nitride semiconductors", "design": {"semiconductor": "AlN", "face": "(10-10)", "contact": "Ru2B3"}, "name": "Ru₂B₃ on AlN(10-10)", "semiconductor": "AlN", "semiconductor_face": "(10-10)", "contact": "Ru2B3", "contact_structure": "relaxed from COD 1510952", "contact_space_group": "P6_3/mmc", "spin": "none, so any magnetic order is left out", "terminating_element": null, "segregated_element": null, "method": "Periodic cells of alternating semiconductor and contact, each with two interfaces and its own orientation of the contact, which takes the strain. The learned potential PET-MAD chose each cell's endings and arrangement. Our DFT code then relaxed all but the semiconductor's middle in r²SCAN (PAW, 480 eV). A barrier joins r²SCAN's Fermi level to the bulk's HSE06 band edges through the electrostatic potential in that middle, with spin–orbit coupling in the valence edge. It and the interface energy are means of the cell's two interfaces. The interface energy is against the bulk semiconductor and the strained contact, whose strain energy is the learned potential's, at the chemical potentials given, which are in the middle of any range that is left free, and against the pure element for any added atoms. That with no reservoir has each cell at the potentials that favour it least, of those that the two crystals allow. A relaxation has settled once its forces are under 0.12 eV/Å and the next step promises under 0.03 eV, or once they are under 0.35 eV/Å and two steps have gained under 0.03 eV.", "check_against_measurements": {"summary": "This method failed its comparison with measurements on such contacts. Against published electron barriers of 13 contacts on GaN and AlN, it was 1.16 eV off (root mean square), though studies of n-type and p-type layers differ by more than that among themselves. Within one study, the difference between two contacts was 1.00 eV off, which is worse than the 0.42 eV of predicting none. AlGaN₂, BN, most compounds and interface energies are unchecked. That comparison came before the search was made to favour stoichiometric faces, and a rerun of most of its cases was still worse than predicting none. The calculated gaps of GaN and AlN are 3.15 and 5.61 eV, against a measured 3.43 (Liu et al., MRS Proceedings) and 6.02 (Physical Review B 82, 075208, 2010). So these values are this method's, and aren't known to be a real contact's.", "properties": {}}, "notes": ["with one cell, the barrier is that of the arrangement found, and another search could give a different one", "every interface is clean and at 0 K; the search lets the outer 3 to 4 Å of each crystal mix, which for a reactive metal can take up most or all of the contact, as that may be only 11 Å thick", "the search is short and can miss the lowest arrangement, and the barriers have no image lowering or band bending", "the k-mesh is shifted to leave out the zone's centre, so states at a band's very edge aren't sampled; a negative barrier means that the Fermi level lies in the band, and its size is rough", "VASP supplied the band edges' small steps from the k-mesh to the true extrema, and the spin–orbit shift", "in choosing the cells, any more or less N than a stoichiometric face has was priced at whichever end of the semiconductor's range of chemical potentials favours it least"], "electron_barrier_eV": 2.77, "hole_barrier_eV": 2.83, "hse06_band_gap_eV": 5.61, "interface_energy_J_per_m2": 2.38, "interface_energy_with_no_reservoir_J_per_m2": 2.54, "values_are": "means over the cells", "cells_without_a_result": 0, "barrier_standard_error_eV": 0.27, "barrier_standard_error_is": "from the 0.27 eV by which such a contact's cells usually scatter", "chemical_potentials_against_the_elements_eV": {"Al": -1.63, "N": -1.63, "Ru": -0.45, "B": -0.3}, "cells": [{"contact_face": "(0001)", "contact_strains_percent": [6.8, -1.3], "area_angstrom2": 30.9, "formula": "Al36B22N36Ru16", "electron_barrier_eV": 2.77, "hole_barrier_eV": 2.83, "interface_energy_J_per_m2": 2.38, "rough_electron_barriers_at_the_semiconductors_upper_and_lower_faces_from_the_field_in_its_middle_eV": [2.95, 2.6], "k_mesh": [6, 6, 1], "largest_force_eV_per_angstrom": 0.073, "relaxation_settled": true, "thickest_mixed_layer_angstrom": 0.0, "contact_atoms": 38, "contact_atoms_over_3.6_angstrom_from_the_semiconductors": 26, "structure_from_the_learned_potential": {"lattice_angstrom": [[3.106, 4.974, 0.0], [-3.106, 4.974, 0.0], [-1.541, 0.202, 36.896]], "species": ["B", "B", "B", "B", "B", "B", "B", "B", "Ru", "Ru", "Ru", "Ru", "Al", "Al", "N", "N", "N", "N", "Al", "Al", "Al", "Al", "N", "N", "N", "N", "Al", "Al", "Al", "N", "Al", "N", "Al", "N", "Al", "N", "Al", "N", "Al", "N", "Al", "N", "Al", "N", "Al", "N", "Al", "N", "Al", "N", "Al", "N", "Al", "N", "Al", "N", "Al", "N", "Al", "N", "Al", "N", "Al", "N", "Al", "N", "Al", "N", "Al", "Al", "N", "N", "N", "N", "Al", "Al", "Al", "Al", "N", "N", "N", "N", "Al", "Al", "B", "B", "Ru", "Ru", "Ru", "Ru", "B", "B", "B", "B", "B", "B", "B", "B", "Ru", "Ru", "Ru", "Ru", "B", "B", "B", "B", "Ru", "Ru", "Ru", "Ru"], "cartesian_positions_angstrom": [[-0.003, 3.293, -15.351], [-0.003, 8.266, -15.351], [1.55, 5.782, -15.327], [-1.556, 5.782, -15.327], [1.55, 7.516, -14.545], [-1.556, 7.516, -14.545], [-0.003, 9.919, -14.534], [-0.003, 4.946, -14.533], [1.55, 5.799, -13.264], [-1.556, 5.799, -13.264], [-0.003, 3.256, -13.243], [-0.003, 8.23, -13.243], [-0.001, 9.91, -11.151], [-0.001, 4.937, -11.151], [-0.002, 8.074, -11.104], [-0.002, 3.101, -11.104], [1.551, 5.598, -10.347], [-1.555, 5.598, -10.347], [1.551, 7.483, -10.312], [-1.555, 7.483, -10.312], [1.552, 4.974, -8.504], [-1.554, 4.974, -8.504], [-1.554, 3.085, -8.51], [1.552, 3.085, -8.51], [-0.001, 0.601, -7.636], [-0.001, 5.575, -7.636], [-0.001, 7.476, -7.615], [-0.001, 2.503, -7.616], [0.0, 4.986, -5.823], [-0.0, 3.088, -5.829], [0.0, 0.012, -5.823], [-0.0, 8.062, -5.829], [-1.553, 2.501, -4.931], [1.553, 5.576, -4.931], [1.553, 2.501, -4.931], [-1.553, 5.576, -4.931], [1.553, 4.988, -3.138], [1.553, 3.089, -3.138], [-1.553, 4.988, -3.138], [-1.553, 3.089, -3.138], [0.0, 2.501, -2.242], [0.0, 0.602, -2.242], [0.0, 7.475, -2.242], [0.0, 5.576, -2.242], [0.0, 0.014, -0.448], [0.0, 8.062, -0.448], [0.0, 4.988, -0.448], [0.0, 3.089, -0.448], [1.553, 2.501, 0.448], [-1.553, 5.576, 0.448], [-1.553, 2.501, 0.448], [1.553, 5.576, 0.448], [-1.553, 4.988, 2.242], [-1.553, 3.089, 2.242], [1.553, 4.988, 2.242], [1.553, 3.089, 2.242], [0.0, 7.475, 3.138], [0.0, 5.576, 3.138], [0.0, 2.501, 3.138], [0.0, 0.602, 3.138], [0.0, 4.988, 4.931], [0.0, 3.089, 4.931], [0.0, 0.014, 4.931], [0.0, 8.062, 4.931], [-1.553, 2.502, 5.828], [1.553, 5.576, 5.831], [1.553, 2.502, 5.828], [-1.553, 5.576, 5.831], [-1.552, 4.982, 7.602], [1.554, 4.982, 7.602], [-1.552, 3.085, 7.642], [1.554, 3.085, 7.642], [0.0, 5.572, 8.506], [0.0, 0.599, 8.506], [0.002, 7.472, 8.538], [0.001, 2.498, 8.538], [0.002, 9.938, 10.252], [0.002, 4.964, 10.252], [0.003, 8.062, 10.357], [0.003, 3.089, 10.357], [1.555, 5.613, 11.135], [-1.551, 5.613, 11.135], [-1.55, 2.582, 11.364], [1.556, 2.582, 11.364], [1.559, 5.09, 12.459], [-1.547, 5.09, 12.459], [-1.544, 3.479, 13.816], [1.562, 3.479, 13.816], [0.006, 0.995, 13.887], [0.006, 5.969, 13.887], [0.009, 7.708, 15.154], [0.009, 2.734, 15.154], [-1.546, 5.161, 15.211], [1.56, 5.161, 15.211], [1.561, 3.485, 15.988], [0.008, 5.983, 15.986], [0.008, 1.01, 15.986], [-1.545, 3.485, 15.988], [1.56, 5.175, 17.367], [0.008, 7.662, 17.358], [0.008, 2.689, 17.358], [-1.546, 5.175, 17.367], [1.562, 3.509, 18.771], [0.008, 5.998, 18.769], [0.008, 1.024, 18.769], [-1.544, 3.509, 18.771], [1.562, 5.179, 20.176], [0.009, 7.66, 20.166], [0.009, 2.687, 20.166], [-1.544, 5.179, 20.176]]}, "structure_relaxed_in_r2scan": {"lattice_angstrom": [[3.106, 4.974, 0.0], [-3.106, 4.974, 0.0], [-1.547, 0.196, 36.864]], "species": ["B", "B", "B", "B", "B", "B", "B", "B", "Ru", "Ru", "Ru", "Ru", "Al", "Al", "N", "N", "N", "N", "Al", "Al", "Al", "Al", "N", "N", "N", "N", "Al", "Al", "Al", "N", "Al", "N", "Al", "N", "Al", "N", "Al", "N", "Al", "N", "Al", "N", "Al", "N", "Al", "N", "Al", "N", "Al", "N", "Al", "N", "Al", "N", "Al", "N", "Al", "N", "Al", "N", "Al", "N", "Al", "N", "Al", "N", "Al", "N", "Al", "Al", "N", "N", "N", "N", "Al", "Al", "Al", "Al", "N", "N", "N", "N", "Al", "Al", "B", "B", "Ru", "Ru", "Ru", "Ru", "B", "B", "B", "B", "B", "B", "B", "B", "Ru", "Ru", "Ru", "Ru", "B", "B", "B", "B", "Ru", "Ru", "Ru", "Ru"], "cartesian_positions_angstrom": [[-0.001, 3.319, -15.334], [-0.001, 8.293, -15.334], [1.552, 5.812, -15.295], [-1.554, 5.812, -15.295], [1.552, 7.569, -14.514], [-1.554, 7.569, -14.514], [-0.001, 9.952, -14.491], [-0.001, 4.978, -14.491], [1.552, 5.856, -13.191], [-1.554, 5.856, -13.191], [-0.001, 3.265, -13.212], [-0.001, 8.238, -13.212], [-0.001, 9.902, -11.163], [-0.001, 4.929, -11.163], [-0.001, 8.078, -11.056], [-0.001, 3.105, -11.056], [1.552, 5.601, -10.351], [-1.554, 5.601, -10.351], [1.552, 7.482, -10.302], [-1.554, 7.482, -10.302], [1.552, 4.973, -8.522], [-1.553, 4.973, -8.522], [-1.553, 3.087, -8.49], [1.552, 3.087, -8.49], [-0.0, 0.6, -7.637], [-0.0, 5.574, -7.637], [-0.0, 7.476, -7.616], [-0.0, 2.503, -7.616], [-0.0, 4.985, -5.831], [-0.0, 3.088, -5.822], [-0.0, 0.012, -5.831], [-0.0, 8.061, -5.822], [-1.553, 2.501, -4.931], [1.553, 5.576, -4.931], [1.553, 2.501, -4.931], [-1.553, 5.576, -4.931], [1.553, 4.988, -3.138], [1.553, 3.089, -3.138], [-1.553, 4.988, -3.138], [-1.553, 3.089, -3.138], [0.0, 2.501, -2.242], [0.0, 0.602, -2.242], [0.0, 7.475, -2.242], [0.0, 5.576, -2.242], [0.0, 0.014, -0.448], [0.0, 8.062, -0.448], [0.0, 4.988, -0.448], [0.0, 3.089, -0.448], [1.553, 2.501, 0.448], [-1.553, 5.576, 0.448], [-1.553, 2.501, 0.448], [1.553, 5.576, 0.448], [-1.553, 4.988, 2.242], [-1.553, 3.089, 2.242], [1.553, 4.988, 2.242], [1.553, 3.089, 2.242], [0.0, 7.475, 3.138], [0.0, 5.576, 3.138], [0.0, 2.501, 3.138], [0.0, 0.602, 3.138], [0.0, 4.988, 4.931], [0.0, 3.089, 4.931], [0.0, 0.014, 4.931], [0.0, 8.062, 4.931], [-1.553, 2.501, 5.837], [1.553, 5.575, 5.821], [1.553, 2.501, 5.837], [-1.553, 5.575, 5.821], [-1.552, 4.981, 7.609], [1.554, 4.981, 7.609], [-1.552, 3.084, 7.631], [1.554, 3.084, 7.631], [0.001, 5.573, 8.496], [0.001, 0.599, 8.496], [0.001, 7.471, 8.548], [0.001, 2.498, 8.548], [0.002, 9.934, 10.26], [0.002, 4.96, 10.26], [0.002, 8.062, 10.339], [0.002, 3.088, 10.34], [1.555, 5.598, 11.116], [-1.551, 5.598, 11.116], [-1.551, 2.582, 11.37], [1.554, 2.582, 11.37], [1.556, 5.09, 12.471], [-1.551, 5.09, 12.471], [-1.549, 3.504, 13.868], [1.557, 3.504, 13.868], [0.004, 1.015, 13.902], [0.004, 5.989, 13.902], [0.004, 7.727, 15.209], [0.004, 2.753, 15.209], [-1.549, 5.184, 15.254], [1.557, 5.184, 15.254], [1.557, 3.506, 16.024], [0.004, 6.013, 16.019], [0.004, 1.039, 16.019], [-1.549, 3.506, 16.024], [1.557, 5.218, 17.409], [0.004, 7.704, 17.411], [0.004, 2.731, 17.411], [-1.548, 5.218, 17.409], [1.558, 3.528, 18.789], [0.004, 6.017, 18.791], [0.004, 1.044, 18.791], [-1.548, 3.528, 18.789], [1.558, 5.216, 20.201], [0.005, 7.701, 20.189], [0.005, 2.728, 20.189], [-1.548, 5.216, 20.201]]}}], "notes_on_the_results": {"notes": ["the search could add or remove atoms at the chemical potentials given, as if from a reservoir, and the interface energy includes what that gained; had the two crystals been their only source, with pure elements left over, the same cells would give 2.54 J/m², or less if those elements reacted in turn"]}, "run_times": ["structure search with the learned potential PET-MAD (110 atoms): 808 s on 16 vCPUs (Intel Xeon).", "r²SCAN relaxation in our DFT code (110 atoms): 385 s on 16 vCPUs (AMD EPYC).", "r²SCAN single point in our DFT code (110 atoms): 296 s on 16 vCPUs (AMD EPYC)."]}